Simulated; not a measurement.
{"material": "amorphous Sc₂Si₂O₇ on 4H-SiC", "family": "amorphous insulators on GaN and silicon carbide", "design": {"channel": "4H-SiC", "host": "Si", "guest": "Sc", "share": 0.5, "nitrogen": 0}, "what": "one periodic stack of amorphous Sc₂Si₂O₇ and 4H-SiC(0001), with two interfaces", "formula": "Sc18C120H24O75Si138", "method": "Quenched from the melt with the learned potential PET-MAD, and partly relaxed in r²SCAN with the channel's inner planes held. The barriers use this stack's line-up, HSE06 edges for the channel, and dielectric-dependent PBE0 edges for the vibrating glass. The channel is two mirrored halves, whose backs are capped with hydrogen and face each other across a gap.", "check_against_measurements": {"summary": "Barriers for holes were compared with 18 photoemission values from three groups, mostly of simple oxides on GaN. A change of insulator within one group's values was 0.63 eV off, against 1.03 eV for predicting no change, but among the metal oxides alone it was hardly better than predicting no change. Barriers for electrons failed the same check (1.6 eV off, no better than no change), and oxynitrides, the interface's own dipole and the other properties are unchecked.", "properties": {"barrier for holes": {"bar": "missed, with an error in a change of 0.63 eV, where 0.5 was allowed and predicting no change gives 1.03", "least_change_taken_as_resolved": "0.65 eV"}}, "failed": {"barrier for electrons": "an error in a change of 1.63 eV, against a bar of 0.50 and 1.60 for predicting no change"}}, "known_limit": "Against 12 measured cases on GaN and SiC, ten of this method's conduction edges were within about 0.8 eV, as often high as low. MgO's was about 3 eV too low, and that of an oxide of Al and Ti 1.5 eV too high. So a change in the barrier for electrons between insulators was no better than predicting none.", "caveats": ["By our own rule, a cell is partly crystallised if its cations' strongest Bragg peak is over half a perfect crystal's. Glassy ones have 0.15 to 0.4 of it, and some lie between.", "The hybrid's gaps of these glasses can miss those of real films by about 2 eV either way. Silica's is 9.9 eV against a measured 8.9 (Afanas'ev and Stesmans, 2000), and MgO's barriers on GaN are 2.3 eV for holes and 0.1 for electrons, against a measured 1.2 and 2.8 (Supardan and colleagues, 2019)."], "against_photoemission": "This very pair wasn't compared. In the check's SiO₂ on 4H-SiC, the insulator's conduction edge over the channel's valence edge is 0.13 eV above one group's measured value, and the barrier for holes is 0.88 eV above one group's measured value. This design may miss by another amount.", "quench_ps": 13.8, "partly_crystallised": false, "strongest_bragg_peak_of_the_cations": 0.222, "barriers_ev": {"electrons": 1.367, "holes": 2.957}, "r2scan_gap_at_one_k_point_ev": 2.433, "largest_force_left_ev_angstrom": 0.082, "structure_from_learned_potential": {"lattice_angstrom": [[9.228, 5.328, 0.0], [-9.228, 5.328, 0.0], [0.0, 0.0, 44.332]], "sites_fractional": [["Si", 0.0023, 0.5053, 0.6182], ["Si", 0.1703, 0.8426, 0.6179], ["Si", 0.0005, 0.0084, 0.6207], ["Si", 0.1686, 0.3366, 0.6159], ["Si", 0.33, 0.6665, 0.619], ["Si", 0.3384, 0.1738, 0.6182], ["Si", 0.4985, 0.5014, 0.6177], ["Si", 0.6675, 0.8361, 0.6201], ["Si", 0.5066, 0.0111, 0.6193], ["Si", 0.6694, 0.3348, 0.6175], ["Si", 0.8329, 0.6681, 0.6191], ["Si", 0.8319, 0.1705, 0.6197], ["C", 0.1675, 0.6724, 0.6041], ["C", 0.3379, 0.0067, 0.6044], ["C", 0.1685, 0.1677, 0.604], ["C", 0.335, 0.5047, 0.603], ["C", 0.4994, 0.8367, 0.6065], ["C", 0.5037, 0.3375, 0.6035], ["C", 0.6667, 0.6689, 0.6048], ["C", 0.8334, 0.0045, 0.6052], ["C", 0.6701, 0.171, 0.603], ["C", 0.835, 0.5035, 0.6045], ["C", 0.9995, 0.8383, 0.6055], ["C", 0.9989, 0.3362, 0.6043], ["Si", 0.1668, 0.6677, 0.5615], ["Si", 0.3344, 0.0013, 0.5616], ["Si", 0.1665, 0.1659, 0.5615], ["Si", 0.334, 0.5013, 0.561], ["Si", 0.4999, 0.8339, 0.5625], ["Si", 0.5006, 0.3338, 0.5612], ["Si", 0.6667, 0.6672, 0.5619], ["Si", 0.8334, 0.001, 0.5622], ["Si", 0.6674, 0.1671, 0.5611], ["Si", 0.8336, 0.5006, 0.5616], ["Si", 0.9995, 0.8344, 0.5621], ["Si", 0.9989, 0.3333, 0.5616], ["C", 0.1667, 0.5, 0.5473], ["C", 0.3333, 0.8333, 0.5473], ["C", 0.1667, 1.0, 0.5473], ["C", 0.3333, 0.3333, 0.5473], ["C", 0.5, 0.6667, 0.5473], ["C", 0.5, 0.1667, 0.5473], ["C", 0.6667, 0.5, 0.5473], ["C", 0.8333, 0.8333, 0.5473], ["C", 0.6667, 1.0, 0.5473], ["C", 0.8333, 0.3333, 0.5473], ["C", 0.0, 0.6667, 0.5473], ["C", 0.0, 0.1667, 0.5473], ["Si", 0.1667, 0.5, 0.5046], ["Si", 0.3333, 0.8333, 0.5046], ["Si", 0.1667, 1.0, 0.5046], ["Si", 0.3333, 0.3333, 0.5046], ["Si", 0.5, 0.6667, 0.5046], ["Si", 0.5, 0.1667, 0.5046], ["Si", 0.6667, 0.5, 0.5046], ["Si", 0.8333, 0.8333, 0.5046], ["Si", 0.6667, 1.0, 0.5046], ["Si", 0.8333, 0.3333, 0.5046], ["Si", 0.0, 0.6667, 0.5046], ["Si", 0.0, 0.1667, 0.5046], ["C", 0.1667, 0.6667, 0.4903], ["C", 0.3333, 0.0, 0.4903], ["C", 0.1667, 0.1667, 0.4903], ["C", 0.3333, 0.5, 0.4903], ["C", 0.5, 0.8333, 0.4903], ["C", 0.5, 0.3333, 0.4903], ["C", 0.6667, 0.6667, 0.4903], ["C", 0.8333, 0.0, 0.4903], ["C", 0.6667, 0.1667, 0.4903], ["C", 0.8333, 0.5, 0.4903], ["C", 0.0, 0.8333, 0.4903], ["C", 0.0, 0.3333, 0.4903], ["Si", 0.1667, 0.6667, 0.4478], ["Si", 0.3333, 0.0, 0.4478], ["Si", 0.1667, 0.1667, 0.4478], ["Si", 0.3333, 0.5, 0.4478], ["Si", 0.5, 0.8333, 0.4478], ["Si", 0.5, 0.3333, 0.4478], ["Si", 0.6667, 0.6667, 0.4478], ["Si", 0.8333, 0.0, 0.4478], ["Si", 0.6667, 0.1667, 0.4478], ["Si", 0.8333, 0.5, 0.4478], ["Si", 0.0, 0.8333, 0.4478], ["Si", 0.0, 0.3333, 0.4478], ["C", 1.0, 0.5, 0.4337], ["C", 0.1667, 0.8333, 0.4337], ["C", 0.0, 0.0, 0.4337], ["C", 0.1667, 0.3333, 0.4337], ["C", 0.3333, 0.6667, 0.4337], ["C", 0.3333, 0.1667, 0.4337], ["C", 0.5, 0.5, 0.4337], ["C", 0.6667, 0.8333, 0.4337], ["C", 0.5, 1.0, 0.4337], ["C", 0.6667, 0.3333, 0.4337], ["C", 0.8333, 0.6667, 0.4337], ["C", 0.8333, 0.1667, 0.4337], ["Si", 1.0, 0.5, 0.391], ["Si", 0.1667, 0.8333, 0.391], ["Si", 0.0, 0.0, 0.391], ["Si", 0.1667, 0.3333, 0.391], ["Si", 0.3333, 0.6667, 0.391], ["Si", 0.3333, 0.1667, 0.391], ["Si", 0.5, 0.5, 0.391], ["Si", 0.6667, 0.8333, 0.391], ["Si", 0.5, 1.0, 0.391], ["Si", 0.6667, 0.3333, 0.391], ["Si", 0.8333, 0.6667, 0.391], ["Si", 0.8333, 0.1667, 0.391], ["C", 0.1667, 0.6667, 0.3768], ["C", 0.3333, 0.0, 0.3768], ["C", 0.1667, 0.1667, 0.3768], ["C", 0.3333, 0.5, 0.3768], ["C", 0.5, 0.8333, 0.3768], ["C", 0.5, 0.3333, 0.3768], ["C", 0.6667, 0.6667, 0.3768], ["C", 0.8333, 0.0, 0.3768], ["C", 0.6667, 0.1667, 0.3768], ["C", 0.8333, 0.5, 0.3768], ["C", 0.0, 0.8333, 0.3768], ["C", 0.0, 0.3333, 0.3768], ["H", 0.1667, 0.6667, 0.3526], ["H", 0.3333, 0.0, 0.3526], ["H", 0.1667, 0.1667, 0.3526], ["H", 0.3333, 0.5, 0.3526], ["H", 0.5, 0.8333, 0.3526], ["H", 0.5, 0.3333, 0.3526], ["H", 0.6667, 0.6667, 0.3526], ["H", 0.8333, 0.0, 0.3526], ["H", 0.6667, 0.1667, 0.3526], ["H", 0.8333, 0.5, 0.3526], ["H", 0.0, 0.8333, 0.3526], ["H", 0.0, 0.3333, 0.3526], ["Si", 0.0013, 0.4974, 0.0009], ["Si", 0.168, 0.8347, 0.0009], ["Si", 0.9993, 0.9964, 0.9988], ["Si", 0.1597, 0.3259, 0.0027], ["Si", 0.336, 0.6657, 0.9979], ["Si", 0.3304, 0.1672, 0.002], ["Si", 0.4898, 0.4904, 0.9984], ["Si", 0.6692, 0.8318, 0.9964], ["Si", 0.5015, 0.0035, 0.0003], ["Si", 0.6662, 0.335, 0.0033], ["Si", 0.8335, 0.6654, 0.9995], ["Si", 0.8281, 0.1673, 0.9994], ["C", 0.1693, 0.6666, 0.0134], ["C", 0.3341, 0.0011, 0.0143], ["C", 0.1625, 0.1615, 0.0157], ["C", 0.3294, 0.4977, 0.0139], ["C", 0.5015, 0.8336, 0.012], ["C", 0.4976, 0.3329, 0.0151], ["C", 0.6616, 0.661, 0.0118], ["C", 0.8331, 0.0005, 0.0121], ["C", 0.6657, 0.1665, 0.0159], ["C", 0.8358, 0.5013, 0.0147], ["C", 0.9989, 0.8318, 0.0145], ["C", 0.9955, 0.3296, 0.0146], ["Si", 0.1676, 0.6667, 0.0565], ["Si", 0.3336, 0.0003, 0.057], ["Si", 0.1654, 0.1651, 0.0575], ["Si", 0.3333, 0.5004, 0.0566], ["Si", 0.5005, 0.8332, 0.0558], ["Si", 0.4994, 0.3338, 0.0573], ["Si", 0.6653, 0.6655, 0.0557], ["Si", 0.8332, 0.0, 0.0558], ["Si", 0.6666, 0.1661, 0.0576], ["Si", 0.8342, 0.5009, 0.0571], ["Si", 0.9996, 0.8332, 0.0568], ["Si", 0.9987, 0.3323, 0.0572], ["C", 0.1667, 0.5, 0.0709], ["C", 0.3333, 0.8333, 0.0709], ["C", 0.1667, 1.0, 0.0709], ["C", 0.3333, 0.3333, 0.0709], ["C", 0.5, 0.6667, 0.0709], ["C", 0.5, 0.1667, 0.0709], ["C", 0.6667, 0.5, 0.0709], ["C", 0.8333, 0.8333, 0.0709], ["C", 0.6667, 1.0, 0.0709], ["C", 0.8333, 0.3333, 0.0709], ["C", 0.0, 0.6667, 0.0709], ["C", 0.0, 0.1667, 0.0709], ["Si", 0.1667, 0.5, 0.1136], ["Si", 0.3333, 0.8333, 0.1136], ["Si", 0.1667, 1.0, 0.1136], ["Si", 0.3333, 0.3333, 0.1136], ["Si", 0.5, 0.6667, 0.1136], ["Si", 0.5, 0.1667, 0.1136], ["Si", 0.6667, 0.5, 0.1136], ["Si", 0.8333, 0.8333, 0.1136], ["Si", 0.6667, 1.0, 0.1136], ["Si", 0.8333, 0.3333, 0.1136], ["Si", 0.0, 0.6667, 0.1136], ["Si", 0.0, 0.1667, 0.1136], ["C", 0.1667, 0.6667, 0.1278], ["C", 0.3333, 0.0, 0.1278], ["C", 0.1667, 0.1667, 0.1278], ["C", 0.3333, 0.5, 0.1278], ["C", 0.5, 0.8333, 0.1278], ["C", 0.5, 0.3333, 0.1278], ["C", 0.6667, 0.6667, 0.1278], ["C", 0.8333, 0.0, 0.1278], ["C", 0.6667, 0.1667, 0.1278], ["C", 0.8333, 0.5, 0.1278], ["C", 0.0, 0.8333, 0.1278], ["C", 0.0, 0.3333, 0.1278], ["Si", 0.1667, 0.6667, 0.1704], ["Si", 0.3333, 0.0, 0.1704], ["Si", 0.1667, 0.1667, 0.1704], ["Si", 0.3333, 0.5, 0.1704], ["Si", 0.5, 0.8333, 0.1704], ["Si", 0.5, 0.3333, 0.1704], ["Si", 0.6667, 0.6667, 0.1704], ["Si", 0.8333, 0.0, 0.1704], ["Si", 0.6667, 0.1667, 0.1704], ["Si", 0.8333, 0.5, 0.1704], ["Si", 0.0, 0.8333, 0.1704], ["Si", 0.0, 0.3333, 0.1704], ["C", 1.0, 0.5, 0.1845], ["C", 0.1667, 0.8333, 0.1845], ["C", 0.0, 0.0, 0.1845], ["C", 0.1667, 0.3333, 0.1845], ["C", 0.3333, 0.6667, 0.1845], ["C", 0.3333, 0.1667, 0.1845], ["C", 0.5, 0.5, 0.1845], ["C", 0.6667, 0.8333, 0.1845], ["C", 0.5, 1.0, 0.1845], ["C", 0.6667, 0.3333, 0.1845], ["C", 0.8333, 0.6667, 0.1845], ["C", 0.8333, 0.1667, 0.1845], ["Si", 1.0, 0.5, 0.2272], ["Si", 0.1667, 0.8333, 0.2272], ["Si", 0.0, 0.0, 0.2272], ["Si", 0.1667, 0.3333, 0.2272], ["Si", 0.3333, 0.6667, 0.2272], ["Si", 0.3333, 0.1667, 0.2272], ["Si", 0.5, 0.5, 0.2272], ["Si", 0.6667, 0.8333, 0.2272], ["Si", 0.5, 1.0, 0.2272], ["Si", 0.6667, 0.3333, 0.2272], ["Si", 0.8333, 0.6667, 0.2272], ["Si", 0.8333, 0.1667, 0.2272], ["C", 0.1667, 0.6667, 0.2414], ["C", 0.3333, 0.0, 0.2414], ["C", 0.1667, 0.1667, 0.2414], ["C", 0.3333, 0.5, 0.2414], ["C", 0.5, 0.8333, 0.2414], ["C", 0.5, 0.3333, 0.2414], ["C", 0.6667, 0.6667, 0.2414], ["C", 0.8333, 0.0, 0.2414], ["C", 0.6667, 0.1667, 0.2414], ["C", 0.8333, 0.5, 0.2414], ["C", 0.0, 0.8333, 0.2414], ["C", 0.0, 0.3333, 0.2414], ["H", 0.1667, 0.6667, 0.2655], ["H", 0.3333, 0.0, 0.2655], ["H", 0.1667, 0.1667, 0.2655], ["H", 0.3333, 0.5, 0.2655], ["H", 0.5, 0.8333, 0.2655], ["H", 0.5, 0.3333, 0.2655], ["H", 0.6667, 0.6667, 0.2655], ["H", 0.8333, 0.0, 0.2655], ["H", 0.6667, 0.1667, 0.2655], ["H", 0.8333, 0.5, 0.2655], ["H", 0.0, 0.8333, 0.2655], ["H", 0.0, 0.3333, 0.2655], ["O", 0.1487, 0.6493, 0.8375], ["Si", 0.5604, 0.5961, 0.8861], ["O", 0.8159, 0.1753, 0.6577], ["O", 0.0046, 0.9832, 0.9616], ["Si", 0.6213, 0.7117, 0.8175], ["O", 0.0507, 0.8503, 0.7628], ["O", 0.3145, 0.1782, 0.9652], ["O", 0.4188, 0.8143, 0.7394], ["O", 0.1686, 0.6996, 0.6979], ["O", 0.346, 0.4899, 0.7535], ["O", 0.4826, 0.6718, 0.9059], ["Si", 0.9725, 0.5442, 0.7612], ["O", 0.2448, 0.9698, 0.8096], ["O", 0.6438, 0.2226, 0.9163], ["Si", 0.8716, 0.2451, 0.8596], ["Si", 0.285, 0.0447, 0.8437], ["O", 0.2062, 0.473, 0.8019], ["O", 0.128, 0.4457, 0.701], ["O", 0.484, 0.4824, 0.6546], ["Sc", 0.3469, 0.6622, 0.7708], ["O", 0.3119, 0.9685, 0.7109], ["O", 0.8492, 0.6696, 0.9626], ["O", 0.9081, 0.374, 0.7615], ["Sc", 0.0324, 0.4055, 0.9232], ["O", 0.0238, 0.1986, 0.7335], ["O", 0.3567, 0.1952, 0.6552], ["Sc", 0.8305, 0.835, 0.6803], ["Sc", 0.7061, 0.2245, 0.7463], ["O", 0.8384, 0.0937, 0.8449], ["O", 0.8067, 0.185, 0.962], ["Si", 0.9043, 0.0597, 0.7521], ["O", 0.7501, 0.0561, 0.7573], ["Sc", 0.9374, 0.9554, 0.8538], ["Si", 0.2912, 0.3197, 0.9463], ["O", 0.6035, 0.0616, 0.707], ["Sc", 0.0108, 0.6626, 0.9406], ["O", 0.5528, 0.3857, 0.7006], ["O", 0.274, 0.9363, 0.8702], ["O", 0.7645, 0.3098, 0.7034], ["Sc", 0.7412, 0.0167, 0.8036], ["O", 0.35, 0.6636, 0.9607], ["Si", 0.3339, 0.6181, 0.925], ["O", 0.1364, 0.6485, 0.7735], ["Si", 0.4542, 0.967, 0.7262], ["O", 0.183, 0.1178, 0.8521], ["O", 0.7805, 0.854, 0.8199], ["Si", 0.1783, 0.8501, 0.6901], ["O", 0.6497, 0.1433, 0.8072], ["O", 0.8282, 0.662, 0.6565], ["O", 0.6293, 0.3878, 0.762], ["Sc", 0.1087, 0.7431, 0.8755], ["O", 0.6692, 0.4005, 0.8224], ["O", 0.1498, 0.3042, 0.9659], ["O", 0.573, 0.6525, 0.8516], ["Si", 0.1442, 0.4927, 0.834], ["Sc", 0.169, 0.0018, 0.9357], ["Sc", 0.2641, 0.0289, 0.7647], ["O", 0.525, 0.7714, 0.8009], ["O", 0.1739, 0.843, 0.964], ["Sc", 0.8197, 0.8174, 0.9298], ["O", 0.5203, 0.0362, 0.9634], ["O", 0.1852, 0.8677, 0.6544], ["O", 0.0394, 0.8585, 0.7027], ["Si", 0.4196, 0.3399, 0.6764], ["O", 0.9923, 0.0168, 0.6578], ["O", 0.6648, 0.3286, 0.9667], ["Sc", 0.1545, 0.3111, 0.771], ["O", 0.0434, 0.8202, 0.9124], ["Si", 0.1575, 0.5688, 0.6773], ["O", 0.6295, 0.5923, 0.7957], ["Sc", 0.093, 0.2541, 0.6897], ["O", 0.946, 0.2638, 0.892], ["O", 0.878, 0.5807, 0.7885], ["O", 0.6782, 0.3269, 0.6548], ["Si", 0.6986, 0.4886, 0.7913], ["Sc", 0.4421, 0.3821, 0.7403], ["O", 0.9965, 0.793, 0.8454], ["O", 0.4794, 0.4184, 0.8846], ["O", 0.0123, 0.5173, 0.6554], ["Sc", 0.7026, 0.4087, 0.8967], ["O", 0.7084, 0.6242, 0.9029], ["Sc", 0.2654, 0.3102, 0.877], ["O", 0.2591, 0.4383, 0.922], ["O", 0.881, 0.9144, 0.7354], ["O", 0.2976, 0.302, 0.7025], ["O", 0.5327, 0.0497, 0.6553], ["O", 0.3023, 0.6441, 0.6557], ["Si", 0.6766, 0.1803, 0.6755], ["O", 0.4461, 0.4513, 0.9618], ["O", 0.9122, 0.5079, 0.9066], ["O", 0.9327, 0.6098, 0.7319], ["Si", 0.9344, 0.7808, 0.7331], ["O", 0.2842, 0.2195, 0.7659], ["O", 0.6874, 0.8312, 0.9604], ["Si", 0.6572, 0.1865, 0.9503], ["O", 0.2391, 0.2048, 0.9173], ["O", 0.7233, 0.264, 0.8615], ["Sc", 0.7722, 0.5027, 0.692], ["O", 0.454, 0.1726, 0.8424], ["O", 0.0102, 0.494, 0.964], ["Sc", 0.0699, 0.7566, 0.8069], ["O", 0.4735, 0.0797, 0.754], ["O", 0.2255, 0.4556, 0.8603], ["O", 0.1975, 0.6358, 0.9127], ["O", 0.8763, 0.9357, 0.894], ["O", 0.6767, 0.8311, 0.6566], ["O", 0.774, 0.6807, 0.7144], ["Si", 0.6187, 0.2344, 0.8313], ["O", 0.9697, 0.1026, 0.7865], ["O", 0.9716, 0.3738, 0.8363], ["O", 0.1717, 0.3372, 0.6515]]}, "structure_after_r2scan": {"lattice_angstrom": [[9.228, 5.328, 0.0], [-9.228, 5.328, 0.0], [0.0, 0.0, 44.332]], "sites_fractional": [["Si", 0.002, 0.5034, 0.6179], ["Si", 0.1702, 0.8402, 0.6178], ["Si", 0.0002, 0.0059, 0.6204], ["Si", 0.1685, 0.3348, 0.6156], ["Si", 0.3291, 0.6639, 0.6188], ["Si", 0.3378, 0.1719, 0.6178], ["Si", 0.4981, 0.4993, 0.6174], ["Si", 0.6672, 0.8338, 0.6198], ["Si", 0.5058, 0.0088, 0.6191], ["Si", 0.6691, 0.333, 0.6171], ["Si", 0.8326, 0.6661, 0.6187], ["Si", 0.8316, 0.1683, 0.6192], ["C", 0.1672, 0.6708, 0.604], ["C", 0.3372, 0.0047, 0.6044], ["C", 0.1681, 0.1661, 0.6039], ["C", 0.335, 0.5031, 0.6029], ["C", 0.4989, 0.8347, 0.6066], ["C", 0.5035, 0.3358, 0.6034], ["C", 0.6663, 0.667, 0.6046], ["C", 0.8331, 0.0026, 0.6051], ["C", 0.6695, 0.1691, 0.6028], ["C", 0.8348, 0.5017, 0.6044], ["C", 0.9998, 0.8364, 0.6055], ["C", 0.9989, 0.3347, 0.6042], ["Si", 0.1668, 0.6674, 0.5615], ["Si", 0.3343, 0.001, 0.5616], ["Si", 0.1665, 0.1655, 0.5615], ["Si", 0.3341, 0.501, 0.561], ["Si", 0.4997, 0.8335, 0.5625], ["Si", 0.5007, 0.3336, 0.5611], ["Si", 0.6665, 0.6667, 0.5618], ["Si", 0.8333, 0.0007, 0.5621], ["Si", 0.6673, 0.1668, 0.5611], ["Si", 0.8336, 0.5003, 0.5615], ["Si", 0.9996, 0.8341, 0.5621], ["Si", 0.9989, 0.333, 0.5615], ["C", 0.1667, 0.5, 0.5473], ["C", 0.3333, 0.8333, 0.5473], ["C", 0.1667, 1.0, 0.5473], ["C", 0.3333, 0.3333, 0.5473], ["C", 0.5, 0.6667, 0.5473], ["C", 0.5, 0.1667, 0.5473], ["C", 0.6667, 0.5, 0.5473], ["C", 0.8333, 0.8333, 0.5473], ["C", 0.6667, 1.0, 0.5473], ["C", 0.8333, 0.3333, 0.5473], ["C", 0.0, 0.6667, 0.5473], ["C", 0.0, 0.1667, 0.5473], ["Si", 0.1667, 0.5, 0.5046], ["Si", 0.3333, 0.8333, 0.5046], ["Si", 0.1667, 1.0, 0.5046], ["Si", 0.3333, 0.3333, 0.5046], ["Si", 0.5, 0.6667, 0.5046], ["Si", 0.5, 0.1667, 0.5046], ["Si", 0.6667, 0.5, 0.5046], ["Si", 0.8333, 0.8333, 0.5046], ["Si", 0.6667, 1.0, 0.5046], ["Si", 0.8333, 0.3333, 0.5046], ["Si", 0.0, 0.6667, 0.5046], ["Si", 0.0, 0.1667, 0.5046], ["C", 0.1667, 0.6667, 0.4903], ["C", 0.3333, 0.0, 0.4903], ["C", 0.1667, 0.1667, 0.4903], ["C", 0.3333, 0.5, 0.4903], ["C", 0.5, 0.8333, 0.4903], ["C", 0.5, 0.3333, 0.4903], ["C", 0.6667, 0.6667, 0.4903], ["C", 0.8333, 0.0, 0.4903], ["C", 0.6667, 0.1667, 0.4903], ["C", 0.8333, 0.5, 0.4903], ["C", 0.0, 0.8333, 0.4903], ["C", 0.0, 0.3333, 0.4903], ["Si", 0.1667, 0.6667, 0.4478], ["Si", 0.3333, 0.0, 0.4478], ["Si", 0.1667, 0.1667, 0.4478], ["Si", 0.3333, 0.5, 0.4478], ["Si", 0.5, 0.8333, 0.4478], ["Si", 0.5, 0.3333, 0.4478], ["Si", 0.6667, 0.6667, 0.4478], ["Si", 0.8333, 0.0, 0.4478], ["Si", 0.6667, 0.1667, 0.4478], ["Si", 0.8333, 0.5, 0.4478], ["Si", 0.0, 0.8333, 0.4478], ["Si", 0.0, 0.3333, 0.4478], ["C", 1.0, 0.5, 0.4337], ["C", 0.1667, 0.8333, 0.4337], ["C", 0.0, 0.0, 0.4337], ["C", 0.1667, 0.3333, 0.4337], ["C", 0.3333, 0.6667, 0.4337], ["C", 0.3333, 0.1667, 0.4337], ["C", 0.5, 0.5, 0.4337], ["C", 0.6667, 0.8333, 0.4337], ["C", 0.5, 1.0, 0.4337], ["C", 0.6667, 0.3333, 0.4337], ["C", 0.8333, 0.6667, 0.4337], ["C", 0.8333, 0.1667, 0.4337], ["Si", 1.0, 0.5, 0.391], ["Si", 0.1667, 0.8333, 0.391], ["Si", 0.0, 0.0, 0.391], ["Si", 0.1667, 0.3333, 0.391], ["Si", 0.3333, 0.6667, 0.391], ["Si", 0.3333, 0.1667, 0.391], ["Si", 0.5, 0.5, 0.391], ["Si", 0.6667, 0.8333, 0.391], ["Si", 0.5, 1.0, 0.391], ["Si", 0.6667, 0.3333, 0.391], ["Si", 0.8333, 0.6667, 0.391], ["Si", 0.8333, 0.1667, 0.391], ["C", 0.1667, 0.6667, 0.3768], ["C", 0.3333, 0.0, 0.3768], ["C", 0.1667, 0.1667, 0.3768], ["C", 0.3333, 0.5, 0.3768], ["C", 0.5, 0.8333, 0.3768], ["C", 0.5, 0.3333, 0.3768], ["C", 0.6667, 0.6667, 0.3768], ["C", 0.8333, 0.0, 0.3768], ["C", 0.6667, 0.1667, 0.3768], ["C", 0.8333, 0.5, 0.3768], ["C", 0.0, 0.8333, 0.3768], ["C", 0.0, 0.3333, 0.3768], ["H", 0.1667, 0.6667, 0.3526], ["H", 0.3333, 0.0, 0.3526], ["H", 0.1667, 0.1667, 0.3526], ["H", 0.3333, 0.5, 0.3526], ["H", 0.5, 0.8333, 0.3526], ["H", 0.5, 0.3333, 0.3526], ["H", 0.6667, 0.6667, 0.3526], ["H", 0.8333, 0.0, 0.3526], ["H", 0.6667, 0.1667, 0.3526], ["H", 0.8333, 0.5, 0.3526], ["H", 0.0, 0.8333, 0.3526], ["H", 0.0, 0.3333, 0.3526], ["Si", 0.0009, 0.4961, 0.001], ["Si", 0.1675, 0.8332, 0.0007], ["Si", 0.9983, 0.9949, 0.9987], ["Si", 0.1594, 0.3251, 0.0024], ["Si", 0.3354, 0.6642, 0.9977], ["Si", 0.33, 0.1657, 0.0019], ["Si", 0.4892, 0.4889, 0.9982], ["Si", 0.6682, 0.8304, 0.9963], ["Si", 0.501, 0.0018, 0.0001], ["Si", 0.6653, 0.3333, 0.0027], ["Si", 0.8329, 0.6638, 0.9993], ["Si", 0.8284, 0.1663, 0.9995], ["C", 0.169, 0.6656, 0.0133], ["C", 0.3336, 0.9996, 0.0141], ["C", 0.1622, 0.1608, 0.0155], ["C", 0.329, 0.4966, 0.0137], ["C", 0.5008, 0.8322, 0.0118], ["C", 0.4975, 0.3316, 0.0149], ["C", 0.6614, 0.6599, 0.0116], ["C", 0.8323, 0.9992, 0.012], ["C", 0.6653, 0.1655, 0.0156], ["C", 0.8346, 0.4996, 0.0144], ["C", 0.9984, 0.8305, 0.0143], ["C", 0.9956, 0.3287, 0.0146], ["Si", 0.1676, 0.6666, 0.0564], ["Si", 0.3335, 0.0, 0.0569], ["Si", 0.1652, 0.1648, 0.0574], ["Si", 0.3331, 0.5001, 0.0565], ["Si", 0.5004, 0.833, 0.0557], ["Si", 0.4994, 0.3335, 0.0572], ["Si", 0.6652, 0.665, 0.0556], ["Si", 0.8332, 0.9999, 0.0558], ["Si", 0.6665, 0.166, 0.0574], ["Si", 0.8339, 0.5005, 0.057], ["Si", 0.9995, 0.833, 0.0566], ["Si", 0.9987, 0.332, 0.0572], ["C", 0.1667, 0.5, 0.0709], ["C", 0.3333, 0.8333, 0.0709], ["C", 0.1667, 1.0, 0.0709], ["C", 0.3333, 0.3333, 0.0709], ["C", 0.5, 0.6667, 0.0709], ["C", 0.5, 0.1667, 0.0709], ["C", 0.6667, 0.5, 0.0709], ["C", 0.8333, 0.8333, 0.0709], ["C", 0.6667, 1.0, 0.0709], ["C", 0.8333, 0.3333, 0.0709], ["C", 0.0, 0.6667, 0.0709], ["C", 0.0, 0.1667, 0.0709], ["Si", 0.1667, 0.5, 0.1136], ["Si", 0.3333, 0.8333, 0.1136], ["Si", 0.1667, 1.0, 0.1136], ["Si", 0.3333, 0.3333, 0.1136], ["Si", 0.5, 0.6667, 0.1136], ["Si", 0.5, 0.1667, 0.1136], ["Si", 0.6667, 0.5, 0.1136], ["Si", 0.8333, 0.8333, 0.1136], ["Si", 0.6667, 1.0, 0.1136], ["Si", 0.8333, 0.3333, 0.1136], ["Si", 0.0, 0.6667, 0.1136], ["Si", 0.0, 0.1667, 0.1136], ["C", 0.1667, 0.6667, 0.1278], ["C", 0.3333, 0.0, 0.1278], ["C", 0.1667, 0.1667, 0.1278], ["C", 0.3333, 0.5, 0.1278], ["C", 0.5, 0.8333, 0.1278], ["C", 0.5, 0.3333, 0.1278], ["C", 0.6667, 0.6667, 0.1278], ["C", 0.8333, 0.0, 0.1278], ["C", 0.6667, 0.1667, 0.1278], ["C", 0.8333, 0.5, 0.1278], ["C", 0.0, 0.8333, 0.1278], ["C", 0.0, 0.3333, 0.1278], ["Si", 0.1667, 0.6667, 0.1704], ["Si", 0.3333, 0.0, 0.1704], ["Si", 0.1667, 0.1667, 0.1704], ["Si", 0.3333, 0.5, 0.1704], ["Si", 0.5, 0.8333, 0.1704], ["Si", 0.5, 0.3333, 0.1704], ["Si", 0.6667, 0.6667, 0.1704], ["Si", 0.8333, 0.0, 0.1704], ["Si", 0.6667, 0.1667, 0.1704], ["Si", 0.8333, 0.5, 0.1704], ["Si", 0.0, 0.8333, 0.1704], ["Si", 0.0, 0.3333, 0.1704], ["C", 1.0, 0.5, 0.1845], ["C", 0.1667, 0.8333, 0.1845], ["C", 0.0, 0.0, 0.1845], ["C", 0.1667, 0.3333, 0.1845], ["C", 0.3333, 0.6667, 0.1845], ["C", 0.3333, 0.1667, 0.1845], ["C", 0.5, 0.5, 0.1845], ["C", 0.6667, 0.8333, 0.1845], ["C", 0.5, 1.0, 0.1845], ["C", 0.6667, 0.3333, 0.1845], ["C", 0.8333, 0.6667, 0.1845], ["C", 0.8333, 0.1667, 0.1845], ["Si", 1.0, 0.5, 0.2272], ["Si", 0.1667, 0.8333, 0.2272], ["Si", 0.0, 0.0, 0.2272], ["Si", 0.1667, 0.3333, 0.2272], ["Si", 0.3333, 0.6667, 0.2272], ["Si", 0.3333, 0.1667, 0.2272], ["Si", 0.5, 0.5, 0.2272], ["Si", 0.6667, 0.8333, 0.2272], ["Si", 0.5, 1.0, 0.2272], ["Si", 0.6667, 0.3333, 0.2272], ["Si", 0.8333, 0.6667, 0.2272], ["Si", 0.8333, 0.1667, 0.2272], ["C", 0.1667, 0.6667, 0.2414], ["C", 0.3333, 0.0, 0.2414], ["C", 0.1667, 0.1667, 0.2414], ["C", 0.3333, 0.5, 0.2414], ["C", 0.5, 0.8333, 0.2414], ["C", 0.5, 0.3333, 0.2414], ["C", 0.6667, 0.6667, 0.2414], ["C", 0.8333, 0.0, 0.2414], ["C", 0.6667, 0.1667, 0.2414], ["C", 0.8333, 0.5, 0.2414], ["C", 0.0, 0.8333, 0.2414], ["C", 0.0, 0.3333, 0.2414], ["H", 0.1667, 0.6667, 0.2655], ["H", 0.3333, 0.0, 0.2655], ["H", 0.1667, 0.1667, 0.2655], ["H", 0.3333, 0.5, 0.2655], ["H", 0.5, 0.8333, 0.2655], ["H", 0.5, 0.3333, 0.2655], ["H", 0.6667, 0.6667, 0.2655], ["H", 0.8333, 0.0, 0.2655], ["H", 0.6667, 0.1667, 0.2655], ["H", 0.8333, 0.5, 0.2655], ["H", 0.0, 0.8333, 0.2655], ["H", 0.0, 0.3333, 0.2655], ["O", 0.157, 0.6483, 0.8365], ["Si", 0.5598, 0.5883, 0.8859], ["O", 0.8156, 0.1712, 0.6572], ["O", 0.0022, 0.9803, 0.9613], ["Si", 0.6241, 0.7056, 0.8173], ["O", 0.052, 0.8441, 0.7626], ["O", 0.3132, 0.1749, 0.965], ["O", 0.422, 0.8096, 0.7389], ["O", 0.1685, 0.6931, 0.6979], ["O", 0.3485, 0.4843, 0.7524], ["O", 0.4836, 0.6667, 0.9055], ["Si", 0.9769, 0.5386, 0.7608], ["O", 0.2476, 0.9664, 0.8094], ["O", 0.648, 0.2162, 0.9158], ["Si", 0.8831, 0.2448, 0.8595], ["Si", 0.2905, 0.0403, 0.8437], ["O", 0.2069, 0.4676, 0.8005], ["O", 0.1242, 0.4372, 0.7005], ["O", 0.4849, 0.4797, 0.6544], ["Sc", 0.3503, 0.6564, 0.7702], ["O", 0.3125, 0.9624, 0.7108], ["O", 0.8486, 0.6666, 0.9622], ["O", 0.9142, 0.3684, 0.7604], ["Sc", 0.033, 0.3983, 0.9246], ["O", 0.0245, 0.1888, 0.7324], ["O", 0.3568, 0.1926, 0.6549], ["Sc", 0.8298, 0.8299, 0.68], ["Sc", 0.7092, 0.2204, 0.7459], ["O", 0.8551, 0.0956, 0.8445], ["O", 0.8088, 0.1843, 0.9619], ["Si", 0.9058, 0.0524, 0.7514], ["O", 0.753, 0.0508, 0.7569], ["Sc", 0.9406, 0.9468, 0.854], ["Si", 0.2902, 0.3154, 0.9464], ["O", 0.6042, 0.0576, 0.7066], ["Sc", 0.0107, 0.6586, 0.9404], ["O", 0.5547, 0.3809, 0.7001], ["O", 0.2778, 0.9297, 0.8697], ["O", 0.7648, 0.305, 0.7031], ["Sc", 0.7545, 0.0189, 0.8036], ["O", 0.3499, 0.6606, 0.9604], ["Si", 0.3352, 0.6143, 0.9248], ["O", 0.1406, 0.6453, 0.7727], ["Si", 0.456, 0.962, 0.7259], ["O", 0.1875, 0.1121, 0.8522], ["O", 0.7823, 0.8504, 0.8198], ["Si", 0.1786, 0.8435, 0.69], ["O", 0.6592, 0.1418, 0.8069], ["O", 0.8284, 0.6594, 0.6562], ["O", 0.6336, 0.381, 0.7622], ["Sc", 0.1134, 0.7376, 0.8752], ["O", 0.6736, 0.3952, 0.8229], ["O", 0.1482, 0.3022, 0.9655], ["O", 0.5797, 0.647, 0.8516], ["Si", 0.1514, 0.4915, 0.8329], ["Sc", 0.1657, 0.9968, 0.9359], ["Sc", 0.2654, 0.0233, 0.7643], ["O", 0.5221, 0.7566, 0.8007], ["O", 0.1725, 0.84, 0.9637], ["Sc", 0.8166, 0.8114, 0.9304], ["O", 0.5205, 0.0331, 0.9632], ["O", 0.1862, 0.8634, 0.6544], ["O", 0.0396, 0.8516, 0.7026], ["Si", 0.421, 0.3371, 0.676], ["O", 0.992, 0.0121, 0.6576], ["O", 0.6633, 0.3247, 0.966], ["Sc", 0.1579, 0.3078, 0.769], ["O", 0.0451, 0.8151, 0.9119], ["Si", 0.1556, 0.562, 0.6771], ["O", 0.6383, 0.589, 0.7955], ["Sc", 0.0929, 0.2466, 0.6886], ["O", 0.9616, 0.2646, 0.8916], ["O", 0.8828, 0.5723, 0.7885], ["O", 0.6794, 0.3241, 0.6545], ["Si", 0.7039, 0.4823, 0.7915], ["Sc", 0.4469, 0.3781, 0.7398], ["O", 0.9992, 0.7858, 0.8452], ["O", 0.4741, 0.4112, 0.8841], ["O", 0.0107, 0.5136, 0.6553], ["Sc", 0.7065, 0.4031, 0.8968], ["O", 0.7072, 0.6149, 0.903], ["Sc", 0.2605, 0.3041, 0.8772], ["O", 0.26, 0.4346, 0.9217], ["O", 0.8805, 0.9053, 0.7356], ["O", 0.2995, 0.3004, 0.7021], ["O", 0.5322, 0.0469, 0.6551], ["O", 0.2998, 0.6383, 0.6554], ["Si", 0.677, 0.1764, 0.6749], ["O", 0.4447, 0.4479, 0.9616], ["O", 0.9133, 0.4995, 0.907], ["O", 0.9333, 0.6036, 0.732], ["Si", 0.9348, 0.773, 0.733], ["O", 0.2862, 0.2141, 0.7644], ["O", 0.685, 0.8286, 0.9602], ["Si", 0.6582, 0.1827, 0.9502], ["O", 0.2357, 0.1998, 0.9174], ["O", 0.7319, 0.258, 0.8616], ["Sc", 0.7749, 0.4984, 0.691], ["O", 0.4607, 0.1656, 0.8424], ["O", 0.0108, 0.4928, 0.9641], ["Sc", 0.0745, 0.7519, 0.8065], ["O", 0.4752, 0.0745, 0.7537], ["O", 0.236, 0.4561, 0.8586], ["O", 0.1986, 0.6309, 0.9122], ["O", 0.8778, 0.928, 0.8941], ["O", 0.6783, 0.8281, 0.6562], ["O", 0.7741, 0.6732, 0.714], ["Si", 0.6262, 0.2295, 0.8316], ["O", 0.973, 0.0985, 0.7858], ["O", 0.9785, 0.3749, 0.8362], ["O", 0.1729, 0.3347, 0.6513]]}, "definitions": "The barrier for holes is the channel's valence edge less the insulator's, and that for electrons is the insulator's conduction edge less the channel's. By our own rule, the glass's valence edge passes over one filled level for every 20 anions, which in oxides usually puts it 0.2 to 0.7 eV under the highest, and with nitrogen can put it further. Its conduction edge passes over up to as many empty levels that are spread over fewer than ten atoms.", "run_times": ["r²SCAN and HSE06 on the channel's crystal (8 atoms): 8 s on 16 vCPUs (Intel Xeon).", "melt, quench and vibrations of the glass with PET-MAD, 6 runs (110 atoms): 1,724 to 2,504 s each on 4 vCPUs (AMD EPYC).", "r²SCAN relaxation of the glass in the DFT code, 6 runs (110 atoms): 144 to 370 s each on 16 vCPUs (AMD EPYC, Intel Xeon).", "levels of the glass in the DFT code, once with HSE06 and twice with dielectric-dependent PBE0, 6 runs (110 atoms): 204 to 1,012 s each on 16 vCPUs (AMD EPYC).", "melt and quench of the insulator on the channel with PET-MAD, 10 runs (279 atoms): 654 to 3,065 s each on 16 vCPUs (AMD EPYC, Intel Xeon).", "r²SCAN relaxation of the stack in the DFT code, 10 runs (375 atoms): 153 to 298 s each on 16 vCPUs (AMD EPYC, Intel Xeon)."]}